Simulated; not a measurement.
{"formula": "SrBiO3", "space_group": "P2_1/c", "property": "Seebeck coefficient against doping and temperature", "of": {"carriers": "electrons"}, "method": {"name": "Boltzmann equation at a constant relaxation time, on r²SCAN's bands with spin–orbit coupling", "program": "The DFT code and BoltzTraP2 26.3.1", "known_error": "In our tests on 18 doped crystals with gaps under 1 eV in r²SCAN, it missed 76 measured coefficients by 24 μV/K in the median, and nine in ten by under 100."}, "notes": ["BoltzTraP2 interpolated the bands from 521 k-points that symmetry leaves distinct, and misses further points near the edges by about 2 meV.", "Each mass is that of one parabolic band with as many electrons and the same conductivity or Seebeck coefficient. Those are of the electrons alone, and count the undoped crystal's own among them.", "The values without an axis are for grains of all orientations side by side. In so low a symmetry the axes are the conductivity's principal ones, which are found anew at each doping and temperature.", "While one sign of carrier conducts, the coefficient depends on how the relaxation time changes with energy, and not on its length. The second set of values has scattering in proportion to the density of states, which in doped crystals missed measurements by more, nearly always falling short, and sometimes had the wrong sign.", "Doping only moves the Fermi level in the static crystal's bands, which is crude at 10²¹ per cm³. Phonon drag and polarons are left out, and whether the crystal can be so doped or so heated isn't calculated.", "The remaining notes are on the crystal's structure and ground state.", "With spin–orbit coupling a gap in r²SCAN is usually too narrow, so it needn't be nearer the real one than the gap without."], "caution": "Some of these results are doubtful; see the notes after them.", "values": {"net_doping_per_cm3": [1e+18, 1e+19, 1e+20, 1e+21], "seebeck_coefficient_microvolt_per_K": {"300 K": [-381, -194, -80, -36], "600 K": [-459, -306, -154, -69], "900 K": [-186, -333, -216, -97]}, "seebeck_coefficient_with_scattering_by_density_of_states_microvolt_per_K": {"300 K": [-323, -141, -24, -7], "600 K": [-407, -221, -66, -13], "900 K": [-329, -269, -109, -22]}, "seebeck_coefficient_by_axis_microvolt_per_K": {"best conducting": {"300 K": [-378, -191, -76, -34], "600 K": [-460, -299, -148, -66], "900 K": [-226, -335, -208, -93]}, "second": {"300 K": [-384, -198, -81, -40], "600 K": [-440, -310, -158, -76], "900 K": [-88, -315, -223, -104]}, "third": {"300 K": [-382, -196, -86, -35], "600 K": [-480, -314, -159, -65], "900 K": [-265, -352, -218, -92]}}, "conductivity_over_relaxation_time_1e18_per_ohm_m_s": {"300 K": [0.068, 0.67, 6.0, 47], "600 K": [0.068, 0.62, 5.8, 46], "900 K": [0.31, 0.66, 5.4, 43]}, "conductivity_over_relaxation_time_by_axis_1e18_per_ohm_m_s": {"best conducting": {"300 K": [0.094, 0.92, 7.7, 55], "600 K": [0.09, 0.82, 7.4, 53], "900 K": [0.38, 0.84, 6.8, 51]}, "second": {"300 K": [0.06, 0.59, 5.5, 48], "600 K": [0.063, 0.56, 5.3, 47], "900 K": [0.33, 0.63, 5.1, 44]}, "third": {"300 K": [0.051, 0.5, 4.7, 39], "600 K": [0.052, 0.48, 4.6, 37], "900 K": [0.23, 0.52, 4.4, 35]}}, "undoped_seebeck_coefficient_microvolt_per_K": {"600 K": -179, "900 K": -136}, "undoped_seebeck_coefficient_with_scattering_by_density_of_states_microvolt_per_K": {"600 K": -499, "900 K": -332}, "undoped_seebeck_coefficient_by_axis_microvolt_per_K": {"best conducting": {"600 K": -235, "900 K": -182}, "second": {"600 K": -8, "900 K": -27}, "third": {"600 K": -359, "900 K": -227}}, "undoped_conductivity_over_relaxation_time_1e18_per_ohm_m_s": {"600 K": 0.023, "900 K": 0.3}, "undoped_conductivity_over_relaxation_time_by_axis_1e18_per_ohm_m_s": {"best conducting": {"600 K": 0.028, "900 K": 0.35}, "second": {"600 K": 0.025, "900 K": 0.32}, "third": {"600 K": 0.015, "900 K": 0.21}}, "undoped_carriers_of_each_sign_per_cm3": {"600 K": 2.5e+17, "900 K": 3.6e+18}, "fermi_level_above_the_conduction_band_bottom_eV": {"300 K": [-0.05, 0.02, 0.16, 0.44], "600 K": [-0.16, -0.03, 0.13, 0.43], "900 K": [-0.19, -0.11, 0.09, 0.4]}, "conductivity_mass_in_electron_masses": {"300 K": [0.41, 0.42, 0.47, 0.6], "600 K": [0.45, 0.45, 0.49, 0.62], "900 K": [0.49, 0.49, 0.52, 0.65]}, "seebeck_mass_in_electron_masses": {"300 K": [0.42, 0.42, 0.6, 1.2], "600 K": [0.52, 0.54, 0.68, 1.2], "900 K": [0.68, 0.69, 0.79, 1.2]}, "highest_power_factor_over_relaxation_time_1e10_W_per_m_K2_s": {"300 K": 6.4, "600 K": 22, "900 K": 41}, "doping_at_that_power_factor_per_cm3": {"300 K": 8e+20, "600 K": 8e+20, "900 K": 8e+20}, "seebeck_coefficient_at_that_power_factor_microvolt_per_K": {"300 K": -41, "600 K": -77, "900 K": -109}, "with_a_coefficient_of_at_least_100_microvolt_per_K": {"highest_power_factor_over_relaxation_time_1e10_W_per_m_K2_s": {"300 K": 3.2, "600 K": 20}, "doping_at_that_power_factor_per_cm3": {"300 K": 5e+19, "600 K": 4e+20}, "seebeck_coefficient_at_that_power_factor_microvolt_per_K": {"300 K": -100, "600 K": -100}}, "gap_of_these_bands_eV": 0.62}, "structure": {"cell": {"a": 5.948, "b": 6.128, "c": 10.362, "beta": 124.94}, "sites": [["Sr", "4e", 0.2365, 0.0502, 0.7507], ["Bi", "2a", 0, 0, 0], ["Bi", "2d", 0.5, 0, 0.5], ["O", "4e", 0.1298, 0.2154, 0.4413], ["O", "4e", 0.2344, 0.6932, 0.4476], ["O", "4e", 0.3419, 0.0417, 0.2376]], "relaxed_in": "r²SCAN", "starting_structure": "a measured one from the Crystallography Open Database"}, "ground_state": {"method": "r²SCAN", "program": "dft", "energy_above_hull_meV_per_atom": 0, "magnetic_order": "none"}, "notes_on_the_results": {"notes": ["The undoped crystal's own electrons and holes change the coefficient by 10 μV/K or more up to 10¹⁸ per cm³ at 600 K and up to 10¹⁹ at 900 K, and the second set's often at heavier doping and lower temperature too. Those values hang on the gap, and on giving electrons and holes the same relaxation time. r²SCAN usually makes a gap too narrow. HSE06 gives these bands a gap of 1.06 eV.", "The bands have a gap of 0.62 eV, against a gap of 0.72 eV without spin–orbit coupling.", "Within 0.3 eV of their bottom, the conduction bands have minima at the zone-boundary point k = (0.5, 0, 0) (one valley), at the zone-boundary point k = (0.5, 0, 0) (one valley, 0.14 eV higher) and at the zone-boundary point k = (0, 0.5, 0.5) (one valley, 0.25 eV higher). Here k is in the reciprocal axes of the conventional cell. Valleys with a barrier of under 15 meV between them count as one.", "The undoped values hang on the gap, and the coefficient above all on the assumption that electrons and holes have the same relaxation time. At 300 K the gap is too wide for the sums to give them.", "The highest power factor is sought among the dopings of 10¹⁷ to 10²¹ per cm³ that give the coefficient the carriers' own sign, and leave the Fermi level within 0.5 eV of the gap. At 300 and 600 K its coefficient is under 100 μV/K in size, so the carriers' own conduction of heat would leave a poor thermoelectric.", "The remaining notes are on the crystal's structure and ground state.", "Learned potentials relaxed some other structures of this formula and put them higher, and DFT didn't calculate them, so one may still be lower.", "At its size, the gap in r²SCAN is typically 20 to 40% too narrow, by our tests, and can be under half the real one."]}, "run_times": {"this_property": ["r²SCAN+SOC single point with band energies, 5 runs (20 atoms, 75 k-points): from 94 s (bands at 44 k-points) to 9.0 min (bands at 127 k-points) on 16 vCPUs, summing to 22 min.", "BoltzTraP2, band interpolation and Boltzmann transport (20 atoms, 4 bands, 521 irreducible k-points): 5 s on 4 vCPUs (AMD EPYC).", "BoltzTraP2, band interpolation and search for valleys (20 atoms, 4 bands, 521 irreducible k-points): 5 s on 4 vCPUs (AMD EPYC).", "Together these used 5.8 vCPU-hours."]}}